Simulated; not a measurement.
{"material": "amorphous Al₄₁Ca₂₇Ge₂₁Si₁₁ oxide", "family": "silicate glasses and oxynitrides", "design": {"base": "Al", "second": "Ca", "second_percent": 27, "third": "Si", "third_percent": 11, "fourth": "Ge", "fourth_percent": 21, "nitrogen": 0}, "nominal_atomic_percent": {"Al": 16.24, "Ca": 10.69, "Ge": 8.32, "O": 60.4, "Si": 4.36}, "method": "The learned potential PET-MAD-S 1.6 cooled 6 melts of about 99 atoms (starting temperature 3400 to 3700 K) at 75 to 81 K/ps, with its pressure corrected to DFT's, to 45% of their starting temperature, and then to 300 K in a few ps. r²SCAN+rVV10 then relaxed each glass's atoms and volume at 0 K. Springs kept the hot anions from pairing. So fast a quench leaves more disorder than a real glass has, and the composition may really crystallise or unmix. VASP then calculated the cells in r²SCAN+rVV10 at one k-point, without spin. A cell counts as relaxed if no force is over 0.15 eV/Å. A learned potential proposes how the ions follow a strain or a field, and directions in which it slides are pinned. That can leave one cell's modulus a fifth too high. The moduli are Voigt's averages, an upper bound. Neighbours are counted within 1.32 times the cation's usual distance to its three nearest anions, and their means are over the cations. The mean bond length averages each kind of bond's median. The formation energy is from the elements' crystals and molecules, whose runs had their own cutoff and k-meshes, with no correction. The electrons' responses are plain r²SCAN's. The spectrum is of independent electrons on a finer mesh, with the empty bands raised by HSE06's shift. Tauc's line is fitted where α is 30,000 to 200,000 per cm, and no gap is given where it ends well below the cells' lowest transitions. The index is at 633 nm, from ε∞ in a finite field, with that spectrum's dispersion.", "check_against_measurements": {"summary": "Against measurements on dense films and bulk glasses of oxides and oxynitrides, this method's mean error, and its root-mean-square error in a change, were: density 1% low and 5% (45 cases); Young's modulus 18% low and 21% (29 cases); index 1% high and 3% (34 cases); dielectric constant κ 3% low and 37% (76 cases); Tauc gap 13% low and 23% (31 cases, and 1 with no value). Over amorphous materials of all sorts, they were 1% high and 2% for 50 bond lengths, and 1% high and 13% for 53 coordination numbers. No formation energy or thermal conductivity was compared.", "properties": {"density": {"bar": "met", "least_change_taken_as_resolved": "12%"}, "Young's modulus": {"bar": "missed, with an error in a change of 21% (23% among films), against a bar of 11% and 64% for predicting no change", "least_change_taken_as_resolved": "26%"}, "refractive index": {"bar": "missed, with an error in a change of 4.1% among films, against a bar of 3.5% and 19% for predicting no change", "least_change_taken_as_resolved": "7%"}, "dielectric constant κ": {"bar": "missed, with an error in a change of 37% (45% among films), against a bar of 15% and 90% for predicting no change", "least_change_taken_as_resolved": "45%"}, "Tauc gap": {"bar": "missed, with an error in a change of 23%, against a bar of 9% and 39% for predicting no change", "least_change_taken_as_resolved": "26%"}, "mean bond length": {"bar": "missed, with an error in a change of 2.7% among films, against a bar of 2% and 22% for predicting no change", "least_change_taken_as_resolved": "4%"}, "mean coordination number": {"bar": "missed, with an error in a change of 13% (15% among films), against a bar of 10% and 69% for predicting no change", "least_change_taken_as_resolved": "17%"}}}, "density_g_per_cm3": {"mean": 3.3, "standard_error": 0.032, "cells": 6}, "youngs_modulus_gpa": {"mean": 92.675, "standard_error": 1.821, "cells": 6}, "refractive_index": {"mean": 1.684, "standard_error": 0.01, "cells": 4}, "static_dielectric_constant": {"mean": 9.046, "standard_error": 0.41, "cells": 4}, "tauc_gap_ev": {"mean": 5.061, "standard_error": 0.155, "cells": 4}, "mean_coordination": {"mean": 4.851, "standard_error": 0.037, "cells": 6}, "mean_bond_length_angstrom": {"mean": 1.999, "standard_error": 0.006, "cells": 6}, "formation_energy_ev_per_atom": {"mean": -2.909, "standard_error": 0.009, "cells": 6}, "reuss_lower_bound_on_youngs_modulus_gpa": 83.195, "neighbours": {"Al": {"O": {"number": 4.302, "median_distance_angstrom": 1.78}}, "Ca": {"O": {"number": 6.5, "median_distance_angstrom": 2.426}}, "Ge": {"O": {"number": 4.224, "median_distance_angstrom": 1.765}}, "O": {"Al": {"number": 1.154, "median_distance_angstrom": 1.78}, "Ca": {"number": 1.162, "median_distance_angstrom": 2.426}, "Ge": {"number": 0.578, "median_distance_angstrom": 1.765}, "Si": {"number": 0.291, "median_distance_angstrom": 1.631}}, "Si": {"O": {"number": 4.0, "median_distance_angstrom": 1.631}}}, "spectrum": {"note": "Near and below the gap it includes the defect states that so fast a quench leaves.", "photon_energy_ev": [4.1, 4.6, 5.1, 5.6, 6.1, 6.6, 7.1, 7.6, 8.1], "epsilon_2": [0.0, 0.001, 0.014, 0.09, 0.227, 0.417, 0.662, 0.89, 1.157]}, "notes_on_the_results": {"remarks": ["HSE06's highest filled and lowest empty levels at Γ, which may be a defect's, lie 4.91, 5.26, 4.11, 5.25 eV apart in the cells. It puts the six levels on each side of the gap 1.25 eV further apart, on average, than r²SCAN does.", "Tauc's line is fitted to the cells' mean r²SCAN spectrum of independent electrons, raised by that much, where α is 30,000 to 200,000 cm⁻¹. α first reaches 10,000 cm⁻¹ at 5.50 eV and 100,000 cm⁻¹ at 6.95 eV.", "The cells' own indices are 1.673, 1.679, 1.713, 1.669, and those cells' mean density is 3.302 g/cm³."]}, "run_times": ["melt and quench on the learned potential PET-MAD-S 1.6 (with VASP's single points, to correct its pressure), 6 runs (96 to 101 atoms): 6,044 to 7,445 s each on 4 vCPUs (AMD EPYC).", "r²SCAN+rVV10 relaxation in VASP, 6 runs (96 to 101 atoms): 438 to 853 s each on 16 vCPUs (AMD EPYC, Intel Xeon).", "r²SCAN response to a field in VASP, 4 runs (96 to 101 atoms): 1,383 to 2,204 s each on 16 vCPUs (AMD EPYC, Intel Xeon).", "r²SCAN+rVV10 force constants in VASP, 4 runs (96 to 101 atoms): 1,216 to 1,330 s each on 16 vCPUs (AMD EPYC, Intel Xeon).", "r²SCAN+rVV10 elastic constants in VASP, 6 runs (96 to 101 atoms): 1,458 to 2,169 s each on 16 vCPUs (AMD EPYC, Intel Xeon).", "HSE06 levels in VASP, 4 runs (96 to 101 atoms): 179 to 281 s each on 16 vCPUs (AMD EPYC, Intel Xeon).", "r²SCAN optical spectrum in VASP, 4 runs (96 to 101 atoms): 698 to 1,177 s each on 16 vCPUs (AMD EPYC, Intel Xeon)."]}